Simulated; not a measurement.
{"formula": "TiCuB", "space_group": "Cmcm", "property": "surface energy and work function", "of": {"face": "(1 0 0)", "termination": "TiCuB, with TiCuB at 1.63 Å beneath it as cut"}, "method": {"name": "r²SCAN on a slab", "program": "dft", "known_error": "In our r²SCAN tests, work functions were 0.2 eV too low on average and up to 0.7 (37 faces of 16 crystals), and five elements' mean surface energies within 21% of measurement; compounds' are untested."}, "notes": ["The surface stress is rough: in our test on one face of a metal, it went from 0.8 to 1.9 N/m with the mesh and the thickness.", "The cut breaks 30.1 Ti–B (2.33 to 2.34 Å), 20.1 Ti–Cu (2.67 Å), 10.0 Cu–Cu (2.52 Å) and 10.0 Ti–Ti (3.25 Å) bonds per nm², for the two new faces together.", "The slab is bare and stoichiometric. A learned potential (PET-OMat) chose its cut and starting positions, from which r²SCAN relaxed it. A reconstruction may have been missed, and no other thickness was tried."], "values": {"surface_energy_J_per_m2": 2.98, "work_function_eV": 4.23, "tensile_surface_stress_averaged_over_directions_N_per_m": 0.6, "outer_atoms_move_out_from_slab_middle_A": {"Cu": -0.1, "Ti": -0.04, "B": -0.18}}, "structure": {"cell": {"a": 3.252, "b": 13.243, "c": 3.007}, "sites": [["Ti", "4c", 0, 0.0922, 0.25], ["Cu", "4c", 0, 0.2952, 0.25], ["B", "4c", 0, 0.466, 0.25]], "relaxed_in": "r²SCAN", "starting_structure": "a calculated one from the Alexandria database", "slab": {"atoms": 42, "thickness_A": 11.4, "surface_cell": {"a": 3.01, "b": 13.24, "gamma": 90.0}}}, "ground_state": {"method": "r²SCAN", "program": "dft", "energy_above_hull_meV_per_atom": 0, "magnetic_order": "none"}, "run_times": {"this_property": ["The learned potential PET-OMat, first guess at the structure, which DFT may not use (6 atoms): 9 s on 4 vCPUs (AMD EPYC).", "The learned potential PET-OMat, screening and relaxations of candidate slabs, 3 runs (at most 112 atoms): from 38 s (1 face) to 3.4 min (14 faces) on 16 vCPUs (AMD EPYC), summing to 4.8 min.", "r²SCAN relaxation in a fixed cell, 4 runs (cell with vacuum): from 26 s (12 atoms, 144 k-points, 5 steps) to 4.7 min (60 atoms, 36 k-points, 6 steps) on 16 vCPUs (Intel Xeon), summing to 8.3 min.", "r²SCAN single point, 3 runs: from 71 s (6 atoms, 3,024 k-points) to 97 s (12 atoms, 306 k-points, cell with vacuum) on 4 vCPUs (Intel Xeon), summing to 4.0 min.", "r²SCAN single point, 5 runs: from 24 s (42 atoms, 90 k-points, cell with vacuum) to 4.0 min (60 atoms, 72 k-points, cell with vacuum) on 16 vCPUs, summing to 6.1 min.", "Together these used 5.4 vCPU-hours.", "These runs were for 4 cuts of its faces together."]}}